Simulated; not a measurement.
{"material": "amorphous SiO₂/largely crystalline HfO₂ with an oxide layer of 50% Sr and 50% Zr", "family": "dipole layers between amorphous silica and largely crystalline hafnia", "design": {"dopant": "Zr", "codopant": "Sr", "share": 50}, "added_cations_1e14_per_cm2": {"Sr": 3.63, "Zr": 3.63}, "method": "Learned potentials made this structure. NEP89 quenched the two films, and PET-MAD relaxed them, and then, with every mass set to 25 u, melted the middle of the stack at 5000 K, held it at 3200 K for 4.5 ps, cooled it to 1400 K in 9 ps and then to 100 K, and relaxed it. r²SCAN at 500 eV (PAW, Γ point, dipole correction) then relaxed it for up to 12 steps, towards 0.12 eV/Å. Atoms tagged 0 stayed where the potentials put them, and those tagged 2 moved as one body. The undoped stacks' and crystalline oxides' values were calculated beforehand in the DFT code, with the same PAW files. A threshold shift is the vacuum step of a blank, which is the same stack with a layer of HfO₂, less this stack's.", "check_against_measurements": "This method missed its check: for six elements, differences between mean shifts were 0.32 V off, where 0.25 was allowed and predicting no change gives 0.44. That supports a large change's direction, and not its size. The other quantities are unchecked. Measured with Sr alone, in other stacks: the most negative of five caps of unknown dose (Kirsch et al., Applied Physics Letters, 2008), whose shifts were 0.25 to 0.6 V in size (Sivasubramani et al., VLSI Symposium 2007). No measured shift was compared for Zr.", "limits": "There is no silicon channel, gate metal or fixed charge, and the layer was put at the interface by hand. The potentials have no explicit long-range electrostatics. PET-MAD's energies favour large dipoles more than r²SCAN's do, so it probably exaggerates differences between layers. The slab's free faces can set its gap. The melt's height is fixed by an assumed volume for each oxide, which the added thickness mostly repeats.", "note": "This is one small glass. Its step scatters from glass to glass by 0.6 to 1.2 V, depending on the layer, so only the mean of many is a prediction. A state's shares are as the DFT code divides it among the atoms, and another division would give other shares.", "zero_of_the_shifts": "The blank only adds HfO₂ to HfO₂, which should shift nothing, yet its vacuum step lies 0.26 ± 0.05 V from that of the stack with no layer, for an unknown cause. So the zero of these shifts is unsure by about that much, and those from the blank were mostly more negative than the measured ones.", "threshold_shift_of_all_cells_V": {"mean": -0.602, "standard_error": 0.078, "cells": 128, "mean_from_the_stack_with_no_layer": -0.338}, "r2SCAN": {"vacuum_step_hafnia_less_silica_eV": -1.532, "slab_gap_eV": 4.081, "highest_filled_state_shares": {"O": 0.94, "Si": 0.04, "Hf": 0.01, "Sr": 0.01, "Zr": 0.0}, "lowest_empty_state_shares": {"O": 0.39, "Si": 0.0, "Hf": 0.6, "Sr": 0.0, "Zr": 0.0}, "threshold_shift_V": 0.265, "largest_force_left_eV_per_angstrom": 0.094, "dopants": {"Sr": {"effective_coordination_number": 5.52, "oxygen_bond_angstrom": 2.532, "share_of_its_oxygens_on_Si": 0.63, "share_of_its_oxygens_on_Hf": 0.37}, "Zr": {"effective_coordination_number": 5.05, "oxygen_bond_angstrom": 2.065, "share_of_its_oxygens_on_Si": 0.45, "share_of_its_oxygens_on_Hf": 0.45}}, "Si_O_Si_bridges": 40, "oxygens_on_one_Si": 16, "O_O_bonds": 0}, "structure_from_the_learned_potentials": {"cell_angstrom": [10.5, 10.5, 29.0], "elements": "O O Si O O O O O O Si Si O Si Si Si O O O Si O O O Si O O O Si Si O O Si O O O Si O Si O O Si O O O O O Si O Si O Si Si O O Si Si Si O O O O O Si O O O O Si Si O O O O Hf O O Hf Hf O O Hf O O O Hf O O O O O O O O O Hf O O O Hf Hf O O Hf O Hf O O Hf O Hf O Hf O O O Hf O Hf Hf O O O O O Hf Hf O Hf Hf Hf Hf O O O O O O Hf O O O O Hf O O O Sr Zr Zr Sr Zr O O O O O O Sr O O O Sr O O Zr", "tags": "01111011100000101111101111100001011011100010001001100011011011101101010121122121111122211211222211222111122221212111122222112112111111221122222211111111111111111111", "positions_angstrom": [[4.499, 5.243, 8.001], [1.988, 2.484, 9.604], [7.515, 0.269, 16.501], [0.153, 7.002, 11.683], [5.958, 10.372, 16.248], [5.368, 9.921, 7.831], [4.616, 7.492, 12.888], [9.376, 1.015, 10.978], [1.469, 5.865, 15.476], [0.792, 3.009, 8.652], [7.914, 2.068, 6.377], [8.447, 5.785, 8.511], [2.76, 0.124, 5.637], [0.438, 2.083, 5.867], [7.912, 6.41, 9.906], [2.792, 8.955, 5.224], [2.648, 5.889, 12.562], [8.711, 7.825, 10.01], [0.41, 6.293, 16.618], [8.181, 5.655, 11.327], [0.653, 9.03, 10.088], [0.823, 3.657, 5.482], [3.548, 7.015, 11.784], [6.079, 0.832, 9.867], [9.417, 9.155, 12.158], [8.684, 3.276, 12.077], [2.043, 2.058, 11.17], [3.788, 9.513, 8.024], [1.086, 4.467, 7.933], [6.609, 2.054, 5.372], [2.963, 7.455, 6.054], [6.308, 6.454, 9.67], [4.731, 3.863, 5.747], [6.271, 7.019, 16.094], [4.939, 5.58, 9.551], [4.02, 1.155, 5.218], [4.749, 3.473, 11.853], [2.691, 8.432, 11.644], [4.788, 10.242, 12.089], [8.201, 5.135, 7.054], [9.337, 1.757, 5.624], [6.716, 5.608, 6.485], [0.718, 2.675, 11.898], [8.079, 3.522, 7.081], [2.84, 0.066, 7.256], [6.01, 0.874, 8.247], [5.035, 4.217, 10.421], [5.057, 2.26, 5.905], [9.622, 5.495, 6.283], [9.777, 2.563, 11.117], [5.944, 0.668, 11.504], [3.342, 8.028, 7.531], [1.396, 0.926, 5.177], [5.08, 5.308, 6.472], [2.115, 9.53, 10.586], [8.607, 4.82, 12.658], [7.493, 1.018, 7.568], [5.823, 2.237, 11.982], [4.897, 4.279, 13.2], [1.676, 6.366, 6.071], [3.846, 6.53, 10.284], [8.936, 0.196, 12.331], [9.976, 3.16, 9.615], [4.261, 6.503, 5.674], [3.311, 9.67, 9.54], [10.049, 5.031, 13.373], [0.707, 5.04, 6.421], [9.982, 8.241, 10.941], [0.707, 1.94, 7.449], [3.323, 2.713, 11.807], [5.08, 1.998, 7.518], [7.31, 0.23, 12.299], [9.058, 4.798, 22.284], [4.049, 2.377, 17.809], [5.605, 10.469, 20.206], [3.806, 2.211, 23.39], [7.306, 2.212, 23.392], [7.587, 0.365, 18.161], [5.555, 6.16, 23.765], [2.123, 9.102, 18.373], [9.05, 2.321, 19.994], [5.538, 5.436, 19.906], [0.799, 7.548, 17.616], [8.795, 9.206, 18.538], [0.302, 8.935, 22.008], [9.059, 3.356, 23.814], [3.806, 8.934, 22.005], [1.976, 5.007, 20.104], [7.234, 2.855, 18.301], [3.81, 6.212, 21.806], [3.841, 10.284, 18.058], [8.466, 9.416, 16.482], [7.3, 8.933, 22.007], [9.051, 10.047, 22.291], [7.304, 6.214, 21.806], [9.052, 0.912, 23.764], [1.984, 7.581, 19.899], [0.404, 6.376, 19.669], [5.554, 10.05, 22.294], [7.311, 3.684, 21.998], [2.055, 3.353, 23.808], [0.25, 1.168, 19.684], [9.489, 6.681, 15.933], [5.499, 3.897, 18.198], [2.132, 2.221, 19.604], [0.306, 6.214, 21.805], [5.559, 4.8, 22.283], [5.555, 0.915, 23.771], [0.303, 7.457, 23.394], [9.134, 5.069, 20.089], [3.805, 7.458, 23.394], [5.88, 4.24, 16.234], [9.05, 8.602, 23.819], [2.01, 2.566, 16.232], [9.022, 3.747, 18.408], [7.499, 5.376, 18.078], [7.428, 6.503, 19.673], [0.304, 2.211, 23.388], [2.054, 6.158, 23.761], [3.808, 3.682, 21.996], [2.054, 0.912, 23.761], [0.302, 0.963, 21.805], [3.903, 7.718, 18.231], [7.173, 1.419, 19.819], [7.301, 7.458, 23.395], [2.147, 10.27, 20.105], [2.065, 3.459, 18.03], [2.054, 10.045, 22.289], [5.373, 8.523, 16.995], [3.596, 6.268, 19.616], [3.596, 4.926, 18.083], [8.913, 10.309, 20.231], [0.172, 10.05, 18.442], [4.152, 8.525, 15.415], [3.812, 0.963, 21.807], [2.054, 8.601, 23.817], [3.959, 1.092, 19.669], [9.24, 7.554, 19.636], [7.302, 0.964, 21.808], [0.306, 3.683, 21.994], [5.551, 8.605, 23.823], [2.058, 4.797, 22.283], [9.055, 6.16, 23.763], [5.557, 3.358, 23.809], [7.57, 4.885, 13.909], [10.449, 9.452, 15.14], [1.006, 6.507, 13.42], [7.656, 5.502, 15.904], [6.254, 2.539, 14.418], [3.26, 0.929, 16.311], [8.939, 4.033, 16.398], [1.718, 8.327, 13.971], [1.973, 0.444, 11.369], [1.844, 10.096, 16.52], [5.409, 2.551, 19.932], [0.411, 5.143, 17.884], [4.284, 5.899, 14.857], [8.04, 1.497, 15.683], [9.668, 0.72, 13.642], [3.747, 0.671, 14.451], [10.235, 2.747, 14.876], [6.894, 8.134, 18.649], [0.158, 2.545, 18.12], [3.662, 9.293, 13.618]]}, "structure_after_r2SCAN": {"cell_angstrom": [10.5, 10.5, 29.0], "elements": "O O Si O O O O O O Si Si O Si Si Si O O O Si O O O Si O O O Si Si O O Si O O O Si O Si O O Si O O O O O Si O Si O Si Si O O Si Si Si O O O O O Si O O O O Si Si O O O O Hf O O Hf Hf O O Hf O O O Hf O O O O O O O O O Hf O O O Hf Hf O O Hf O Hf O O Hf O Hf O Hf O O O Hf O Hf Hf O O O O O Hf Hf O Hf Hf Hf Hf O O O O O O Hf O O O O Hf O O O Sr Zr Zr Sr Zr O O O O O O Sr O O O Sr O O Zr", "tags": "01111011100000101111101111100001011011100010001001100011011011101101010121122121111122211211222211222111122221212111122222112112111111221122222211111111111111111111", "positions_angstrom": [[4.499, 5.243, 8.001], [1.959, 2.458, 9.61], [7.466, 0.625, 16.286], [0.099, 7.154, 11.497], [5.903, 10.794, 15.975], [5.368, 9.921, 7.831], [4.528, 7.648, 12.817], [9.231, 1.126, 10.898], [1.471, 6.063, 15.314], [0.792, 3.009, 8.652], [7.914, 2.068, 6.377], [8.447, 5.785, 8.511], [2.76, 0.124, 5.637], [0.438, 2.083, 5.867], [7.875, 6.55, 9.802], [2.792, 8.955, 5.224], [2.576, 6.016, 12.466], [8.652, 7.981, 9.835], [0.416, 6.63, 16.39], [8.155, 5.851, 11.233], [0.577, 9.246, 9.993], [0.823, 3.657, 5.482], [3.499, 7.132, 11.704], [6.078, 0.908, 9.857], [9.302, 9.262, 12.032], [8.609, 3.438, 11.977], [1.979, 2.124, 11.194], [3.788, 9.513, 8.024], [1.086, 4.467, 7.933], [6.609, 2.054, 5.372], [2.963, 7.455, 6.054], [6.273, 6.567, 9.567], [4.731, 3.863, 5.747], [6.267, 7.395, 15.895], [4.916, 5.674, 9.522], [4.02, 1.155, 5.218], [4.645, 3.599, 11.843], [2.576, 8.498, 11.551], [4.722, 10.316, 11.976], [8.201, 5.135, 7.054], [9.337, 1.757, 5.624], [6.716, 5.608, 6.485], [0.615, 2.724, 11.859], [8.079, 3.522, 7.081], [2.84, 0.066, 7.256], [6.01, 0.874, 8.247], [4.994, 4.341, 10.432], [5.057, 2.26, 5.905], [9.622, 5.495, 6.283], [9.686, 2.654, 11.052], [5.882, 0.777, 11.482], [3.342, 8.028, 7.531], [1.396, 0.926, 5.177], [5.08, 5.308, 6.472], [2.055, 9.642, 10.528], [8.577, 4.996, 12.529], [7.493, 1.018, 7.568], [5.692, 2.337, 11.958], [4.812, 4.429, 13.172], [1.676, 6.366, 6.071], [3.82, 6.651, 10.208], [8.847, 0.304, 12.263], [9.952, 3.217, 9.557], [4.261, 6.503, 5.674], [3.285, 9.744, 9.522], [10.02, 5.19, 13.235], [0.707, 5.04, 6.421], [9.906, 8.4, 10.792], [0.707, 1.94, 7.449], [3.195, 2.888, 11.829], [5.08, 1.998, 7.518], [7.226, 0.364, 12.32], [9.02, 5.273, 22.042], [4.035, 2.799, 17.569], [5.564, 10.918, 19.968], [3.769, 2.686, 23.147], [7.269, 2.687, 23.149], [7.494, 0.761, 17.937], [5.518, 6.636, 23.522], [2.111, 9.517, 18.132], [9.038, 2.749, 19.733], [5.51, 5.86, 19.67], [0.838, 7.921, 17.319], [8.723, 9.621, 18.355], [0.265, 9.41, 21.766], [9.021, 3.831, 23.571], [3.768, 9.409, 21.763], [1.948, 5.459, 19.876], [7.2, 3.281, 18.073], [3.772, 6.687, 21.564], [3.804, 10.709, 17.826], [8.342, 9.729, 16.308], [7.263, 9.408, 21.764], [9.013, 10.522, 22.049], [7.266, 6.689, 21.564], [9.014, 1.387, 23.522], [1.946, 8.021, 19.652], [0.379, 6.8, 19.443], [5.516, 10.525, 22.052], [7.273, 4.159, 21.756], [2.018, 3.828, 23.565], [0.229, 1.579, 19.414], [9.527, 7.042, 15.642], [5.462, 4.31, 17.988], [2.098, 2.667, 19.339], [0.269, 6.69, 21.562], [5.521, 5.275, 22.04], [5.517, 1.39, 23.528], [0.265, 7.932, 23.152], [9.104, 5.495, 19.864], [3.767, 7.933, 23.152], [5.874, 4.633, 16.039], [9.013, 9.077, 23.576], [2.042, 2.972, 15.964], [9.006, 4.154, 18.165], [7.515, 5.79, 17.834], [7.406, 6.898, 19.433], [0.267, 2.686, 23.146], [2.016, 6.633, 23.518], [3.771, 4.157, 21.754], [2.017, 1.387, 23.519], [0.265, 1.438, 21.562], [3.906, 8.147, 18.022], [7.137, 1.862, 19.577], [7.263, 7.933, 23.153], [2.099, 10.722, 19.857], [2.041, 3.868, 17.746], [2.016, 10.52, 22.047], [5.383, 8.906, 16.768], [3.566, 6.701, 19.374], [3.559, 5.357, 17.834], [8.868, 10.766, 19.996], [0.116, 10.42, 18.208], [4.079, 8.826, 15.283], [3.774, 1.438, 21.565], [2.016, 9.076, 23.575], [3.921, 1.536, 19.422], [9.213, 7.97, 19.388], [7.264, 1.439, 21.565], [0.269, 4.158, 21.752], [5.514, 9.08, 23.581], [2.02, 5.272, 22.04], [9.017, 6.635, 23.52], [5.519, 3.833, 23.567], [7.512, 5.131, 13.738], [10.396, 9.654, 15.063], [0.932, 6.707, 13.257], [7.649, 5.882, 15.672], [6.301, 2.86, 14.318], [3.24, 1.305, 16.059], [8.927, 4.412, 16.157], [1.616, 8.522, 13.858], [1.976, 0.505, 11.422], [1.796, 10.512, 16.3], [5.37, 2.996, 19.709], [0.354, 5.536, 17.688], [4.18, 6.124, 14.785], [8.098, 1.837, 15.526], [9.631, 0.85, 13.528], [3.62, 0.906, 14.21], [10.243, 2.955, 14.727], [6.84, 8.533, 18.464], [0.138, 2.918, 17.826], [3.538, 9.494, 13.481]]}, "run_times": ["melt and quench of 2 cells with the learned potential PET-MAD, 64 runs (164 atoms): 3,184 to 4,962 s each on 4 vCPUs (AMD EPYC, Intel Xeon).", "r²SCAN relaxation, 128 runs (164 atoms): 120 to 1,260 s each on 16 vCPUs (AMD EPYC, Intel Xeon).", "HSE06 single point, 4 runs (164 atoms): 461 to 1,024 s each on 16 vCPUs (AMD EPYC, Intel Xeon)."]}